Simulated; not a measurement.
{"formula": "CdTeO3", "space_group": "Pnma", "property": "relaxed structure and ground state", "method": {"name": "revPBE+D3", "program": "dft", "in_general": "The crystal is relaxed with density functional theory in a plane-wave PAW code, using revPBE+D3, with spin. That is revPBE, a GGA functional, with the D3(BJ) correction for dispersion forces. DFT starts from a learned potential's guess (PET-MAD or PET-OMat) where that lies near the starting structure, and from the starting structure too where the guess goes far. A few collinear magnetic orders are tried wherever a moment survives, and the relaxation keeps the starting symmetry unless such an order lowers it. All this is at 0 K, for perfectly ordered crystals, without zero-point energy, spin–orbit coupling or a Hubbard U."}, "values": {"volume_Å3_per_atom": 14.98, "density_g_per_cm3": 6.39, "formation_energy_eV_per_atom": -1.061, "band_gap_eV": 2.66, "least_direct_gap_eV": 2.72, "magnetic_order": "none"}, "structure": {"cell": {"a": 7.421, "b": 14.542, "c": 11.105}, "sites": [["Cd", "8d", 0.0415, -0.0005, 0.2314], ["Cd", "8d", 0.2092, 0.1322, 0.9833], ["Te", "4c", 0.2038, 0.25, 0.2373], ["Te", "4c", 0.4267, 0.25, 0.7337], ["Te", "8d", 0.1836, 0.0877, 0.5], ["O", "4c", 0.1657, 0.25, 0.8544], ["O", "4c", 0.3613, 0.25, 0.1018], ["O", "8d", 0.0029, 0.6491, 0.3357], ["O", "8d", 0.0588, 0.1527, 0.1752], ["O", "8d", 0.0919, 0.6048, 0.0802], ["O", "8d", 0.1325, 0.5213, 0.5918], ["O", "8d", 0.2286, 0.5078, 0.8705]], "relaxed_in": "revPBE+D3", "starting_structure": "a measured one from the Crystallography Open Database", "before_relaxation": {"space_group": "Pnma", "cell": {"a": 7.458, "b": 14.522, "c": 11.046}, "sites": [["Cd", "8d", 0.0352, 0.0007, 0.2329], ["Cd", "8d", 0.2169, 0.133, 0.98], ["Te", "4c", 0.1909, 0.25, 0.2336], ["Te", "4c", 0.4254, 0.25, 0.7301], ["Te", "8d", 0.194, 0.085, 0.5002], ["O", "4c", 0.16, 0.25, 0.8448], ["O", "4c", 0.3478, 0.25, 0.0982], ["O", "8d", 0.0145, 0.6492, 0.3335], ["O", "8d", 0.0596, 0.1525, 0.1743], ["O", "8d", 0.0875, 0.5951, 0.074], ["O", "8d", 0.1376, 0.5192, 0.5932], ["O", "8d", 0.2314, 0.508, 0.8686]]}}, "measured": ["Measured at 293 K: a = 7.458 Å, b = 14.522 Å and c = 11.046 Å (Poupon et al., Dalton Transactions, 2017; COD 7041643). The relaxed volume is 0.2% larger. In the measured cell, the relaxed fractional coordinates put every atom within 0.16 Å of its measured place."], "notes_on_the_results": {"notes": ["Relaxed CdTeO₃: space group Pnma, 80 atoms in the primitive cell, 14.98 Å³ per atom, 6.39 g/cm³", "Neighbours: Cd1 has 7 O (6 at 2.29 to 2.47 and 1 at 2.89 Å). Cd2 has 7 O at 2.26 to 2.70 Å. Te1 has 3 O at 1.91 Å [TeO₃ trigonal pyramid]. Te2 and Te3 have 4 O (3 at 1.91 to 2.03 and 1 at 2.36 to 2.46 Å). O1 has 2 Te at 2.03 and 2.36 Å and 2 Cd at 2.26 Å. O2, O4 and O5 have 1 Te at 1.91 Å and 2 Cd at 2.29 to 2.44 Å. O3 has 2 Te at 1.93 and 2.46 Å and 2 Cd at 2.47 and 2.70 Å. O6 has 1 Te at 1.92 Å and 3 Cd (1 at 2.33, 1 at 2.37 and 1 at 2.89 Å). O7 has 1 Te at 1.96 Å and 3 Cd (2 at 2.30 and 1 at 2.39 Å). The shortest Cd–Cd distance is 3.43 Å.", "Formation energy: −1.061 eV per atom, from hcp Cd (space group P6_3/mmc), trigonal Te (space group P3_121) and O₂ molecules.", "Magnetism: no moments survive from a start with parallel spins.", "Band gap (revPBE+D3): 2.66 eV, indirect, from Γ to the zone-boundary point k = (0, 0.5, 0.5). The least direct gap is 2.72 eV, at the zone-boundary point k = (0, 0.5, 0.5). Here k is in the reciprocal axes of the conventional cell."]}, "run_times": {"this_calculation": ["The learned potential PET-MAD, first guess at the structure, which DFT may not use (80 atoms): 26 s on 4 vCPUs (AMD EPYC).", "revPBE+D3 single point, 2 runs (80 atoms): 28 s (36 k-points) and 37 s (12 k-points, spin-polarised) on 16 vCPUs.", "revPBE+D3 relaxation (80 atoms, 12 k-points, 7 steps): 43 s on 16 vCPUs (Intel Xeon).", "revPBE+D3 single point with band energies, 2 runs (80 atoms, 12 k-points): 83 s (bands at 35 k-points) and 3.8 min (bands at 53 k-points) on 16 vCPUs (Intel Xeon).", "s-dftd3, D3 dispersion energies at several volumes (80 atoms): 1 s on 4 vCPUs (AMD EPYC).", "Together these used 1.9 vCPU-hours."]}}